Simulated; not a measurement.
{"formula": "Ti4FeRu5", "space_group": "P4/mmm", "property": "orbital make-up of the electronic states", "method": {"name": "r²SCAN, with Löwdin's projections of the states", "program": "our DFT code", "known_error": "In our tests on 61 crystals, our DFT code and VASP agreed within 0.05 eV on a centre and 1 point on a share nine times in ten, but another choice of orbitals often changes a share by 10 to 60% of itself, and typically moves a centre by 0.1 eV, or by 0.3 for an early metal's d and 0.7 for a metal's p."}, "notes": ["Our DFT code projects the states on free atoms' orbitals, made orthogonal by Löwdin's method, and our own script averages over energy, so counts and shares are approximate.", "A shell's centre is the mean energy of the middle 80% of its filled states, over all its element's atoms, and its marks are the means around their 10% and 90% points. Its count includes its share of the bonds, so a formally empty shell has one too.", "Energies are from the Fermi level, and states are counted down to −12 eV, or −17 for Ti 3d. A shell may have gaps between its marks, so its centre is a mean and needn't be a level. Weight in a distant band can pull a mark far out, and the centre too.", "Densities of states are of both spins, and are converged to about 5%, except beside narrow peaks and in dips. Those at the Fermi level are averaged over about 0.1 eV, so beside a steep edge they take in its tail.", "The rest of the states lies in shells that aren't named, such as most elements' outer s, or in no orbital, as between the atoms. Most metals' empty p shells aren't projected on, so their neighbours' counts and shares take in part of that weight.", "The remaining notes are on the crystal's structure and ground state.", "r²SCAN puts the magnetic metals Cr, Fe and Co too low in energy beside many of their compounds, so one that has been made can seem unstable, most of all where that element is among its competing phases.", "r²SCAN can give a metal moments that are too large, or that the real one lacks, and can choose the wrong order."], "caution": "The crystal's structure or ground state is in some doubt; see the notes after the results.", "values": {"filled_shells": {"Ti 3d": {"electrons_per_atom": 2.8, "centre_eV": -2.53, "lower_mark_eV": -4.4, "upper_mark_eV": -0.8}, "Fe 3d": {"electrons_per_atom": 6.4, "centre_eV": -3.7, "lower_mark_eV": -5.3, "upper_mark_eV": -1.3}, "Ru 4d": {"electrons_per_atom": 7.4, "centre_eV": -2.73, "lower_mark_eV": -4.5, "upper_mark_eV": -1.1}}, "states_at_the_fermi_level_per_eV_per_atom": 0.27, "mean_states_per_eV_per_atom_in_ranges_from_the_fermi_level": {"−1.5 to 0 eV": 0.79, "−0.3 to 0 eV": 0.36, "0 to 0.3 eV": 0.24, "0 to 1.5 eV": 0.92}, "shares_at_the_fermi_level_percent": {"Ru 4d": 33, "Ti 3d": 33, "Fe 3d": 6, "the rest": 28}, "states_at_the_fermi_level_per_eV_per_atom_of_its_element": {"Ti 3d": 0.22, "Fe 3d": 0.17, "Ru 4d": 0.18}}, "structure": {"cell": {"a": 3.06, "c": 15.16}, "sites": [["Ti", "2g", 0, 0, 0.194], ["Ti", "2g", 0, 0, 0.3979], ["Fe", "1a", 0, 0, 0], ["Ru", "1d", 0.5, 0.5, 0.5], ["Ru", "2h", 0.5, 0.5, 0.0974], ["Ru", "2h", 0.5, 0.5, 0.2985]], "relaxed_in": "r²SCAN", "starting_structure": "a calculated one from the Alexandria database"}, "ground_state": {"method": "r²SCAN", "program": "our DFT code", "energy_above_hull_meV_per_atom": 8, "magnetic_order": "antiferromagnetic", "kind_of_order_is_decided_in_this_method": false}, "notes_on_the_results": {"notes": ["Within 1.5 eV of the Fermi level the density of states, per eV and atom and averaged over about 0.1 eV, is highest (2.19) at +1.30 eV. Within 1.5 eV of the Fermi level it is lowest (0.23) at +0.20 eV.", "The remaining notes are on the crystal's structure and ground state.", "The magnetic order is undecided, since the lowest states are too close to rank with confidence."]}, "run_times": {"this_property": ["Our DFT code, r²SCAN single point with density of states (20 atoms, 432 k-points, 1,323-point k-mesh for the density of states, spin-polarised): 2.6 min on 16 vCPUs (AMD EPYC)."]}}